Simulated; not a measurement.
{"formula": "Sr11Ru4O24", "space_group": "I4_1/a", "property": "band gap", "method": {"name": "HSE06, without phonons or spin–orbit coupling", "program": "dft", "known_error": "In our one test on a magnet of a 4d or 5d metal HSE06's gap was about 2 eV wider than the measured one, and in 44 magnetic insulators of 3d metals it missed by 0.7 eV on average."}, "notes": ["Coordinates of k are in the reciprocal axes of the conventional cell.", "The remaining notes are on the crystal's structure and ground state.", "r²SCAN can choose the wrong magnetic order, or give one to a crystal that really has none."], "caution": "Some of these results are doubtful; see the notes after them.", "values": {"band_gap_eV": 1.24, "gap_type": "indirect", "valence_top_at": "zone-boundary point k = (0.5, 0, 0.5)", "conduction_bottom_at": "Γ", "least_direct_gap_eV": 1.28, "least_direct_gap_at": "Γ"}, "structure": {"origin_choice": 2, "cell": {"a": 11.669, "c": 15.93}, "sites": [["Sr", "4a", 0, 0.25, 0.125], ["Sr", "8e", 0, 0.25, 0.3616], ["Sr", "16f", 0.0252, 0.0378, 0.7183], ["Sr", "16f", 0.204, 0.0124, 0.1376], ["Ru", "8c", 0, 0, 0], ["Ru", "8d", 0, 0, 0.5], ["O", "16f", 0.0135, 0.4765, 0.1181], ["O", "16f", 0.0767, 0.4225, 0.5851], ["O", "16f", 0.096, 0.1271, 0.4766], ["O", "16f", 0.1047, 0.4377, 0.4213], ["O", "16f", 0.1142, 0.1132, 0.9975], ["O", "16f", 0.1212, 0.3827, 0.9812]], "relaxed_in": "r²SCAN", "starting_structure": "a guess, made by putting other elements into another crystal's structure, and relaxing or resizing it with learned potentials"}, "ground_state": {"method": "r²SCAN", "program": "dft", "energy_above_hull_meV_per_atom": 8, "band_gap_eV": 0.17, "magnetic_order": "antiferromagnetic", "kind_of_order_is_decided_in_this_method": false}, "notes_on_the_results": {"notes": ["HSE06 can hold up moments and open a false gap in a compound of a 4d or 5d metal that is really a metal, as many ruthenates and molybdates are.", "The remaining notes are on the crystal's structure and ground state.", "The magnetic order is undecided, since the lowest states are too close to rank with confidence.", "The ground state leaves out spin–orbit coupling, which is strong on Ru, and can change or remove the moments, and with them the order and any gap."]}, "run_times": {"this_property": ["HSE06 single point with band energies (78 atoms, 4 k-points, bands at 2 k-points, spin-polarised): 3.3 min on 32 vCPUs (AMD EPYC)."]}}